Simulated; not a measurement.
{"formula": "BaV4O8", "space_group": "C2/m", "property": "dielectric response", "method": {"name": "r²SCAN+U (U = 1 eV on V) finite displacements for the vibrations and the Born charges, by forces and Berry phases, and HSE06 perturbation theory for the electronic permittivity, at 0 K, in its magnetic order", "program": "dft", "known_error": "In our tests of this method on magnetic insulators in which HSE06 gave a value, most of them with a U, the electronic permittivity was typically 5% from the measured one (12 crystals, whose mean errors reached 10%), and the static one typically 7% (15, many measured at room temperature, whose mean errors reached 21%)."}, "notes": ["Perturbation theory here doesn't take r²SCAN with spin, so the electronic permittivity is HSE06's, on the same structure.", "The indices and the reflectance, at normal incidence, hold well below the gap and above the vibrations, and the polarisability is by Clausius and Mossotti's relation. A single permittivity is a mean over directions, and the single index and the reflectance follow from the mean electronic permittivity. The principal indices are listed lowest first, and the birefringence is their spread.", "Tensors have x along a and y in the plane of a and b, and a Born tensor is that of the atom at its site's listed position, with a row for each direction of the field. An element's sites are numbered in the structure's order.", "The listed frequencies are harmonic, at Γ and transverse, with each degenerate set given once, and a negative one is imaginary. Stability away from Γ wasn't calculated.", "The remaining notes are on the crystal's structure and ground state.", "In our tests on oxides, the gap in r²SCAN with a U missed measured ones by 0.5 eV on average, and was about as often too wide as too narrow.", "r²SCAN+U can choose the wrong magnetic order, or give one to a crystal that really has none."], "caution": "Some of these results are doubtful; see the notes after them.", "structure": {"cell": {"a": 10.037, "b": 5.948, "c": 8.062, "beta": 128.11}, "sites": [["Ba", "2a", 0, 0, 0], ["V", "4h", 0, 0.2584, 0.5], ["V", "4i", 0.256, 0, 0.529], ["O", "4i", 0.1678, 0, 0.6665], ["O", "4i", 0.3309, 0, 0.3461], ["O", "8j", 0.0907, 0.2452, 0.3377]], "relaxed_in": "r²SCAN+U (U = 1 eV on V)", "starting_structure": "a calculated one from the Alexandria database"}, "values": {"static_permittivity": null, "electronic_permittivity": 4.28, "ionic_permittivity": null, "refractive_index": 2.07, "principal_refractive_indices": [1.66, 2.2, 2.293], "birefringence": 0.633, "reflectance_below_the_gap": 0.121, "electronic_polarisability_Å3_per_formula_unit": 23.6, "static_permittivity_tensor": null, "electronic_permittivity_tensor": [[5.26, 0, -0.02], [0, 4.84, 0], [-0.02, 0, 2.76]], "born_charges_e": [{"site": "Ba", "mean": 2.98, "tensor": [[1.97, 0, 0.06], [0, 2.35, 0], [0, 0, 4.62]]}, {"site": "V1", "mean": 2.17, "tensor": [[1.84, 0, 0.65], [0, 3.44, 0], [-0.07, 0, 1.24]]}, {"site": "V2", "mean": 5.81, "tensor": [[8.51, 0, -0.09], [0, 7.19, 0], [-0.11, 0, 1.73]]}, {"site": "O1", "mean": -2.13, "tensor": [[-2.33, 0, -0.95], [0, -3.09, 0], [0.31, 0, -0.96]]}, {"site": "O2", "mean": -2.74, "tensor": [[-3.0, 0, -0.9], [0, -3.75, 0], [-0.27, 0, -1.47]]}, {"site": "O3", "mean": -2.3, "tensor": [[-3.0, -0.42, 0.62], [0.2, -2.48, -0.71], [0.07, -0.34, -1.42]]}], "infrared_active_frequencies_cm-1": [-51, 48, 77, 134, 179, 239, 295, 353, 362, 382, 384, 457, 470, 480, 543, 554, 564, 649], "permittivity_that_each_adds": null, "other_optical_frequencies_cm-1": [145, 146, 190, 223, 261, 322, 350, 369, 380, 394, 444, 469, 479, 498, 534, 541, 607, 640], "highest_polar_longitudinal_frequency_cm-1": 746}, "ground_state": {"method": "r²SCAN+U", "program": "dft", "energy_above_hull_meV_per_atom": 93, "magnetic_order": "ferromagnetic", "kind_of_order_is_decided_in_this_method": false}, "notes_on_the_results": {"notes": ["The static permittivity is too unsure to count as a result. A vibration at Γ is imaginary, at 51i cm⁻¹, so in r²SCAN+U the crystal would distort, unless zero-point motion or heat holds it. The ions' response holds only at a minimum. Moving the atoms along the vibration at 51i cm⁻¹ would lower the space group to C2. From the electrons and the real vibrations alone, the static permittivity would be 16.1 along b, and from 6.95 to 25.7 in the plane of a and c, with a mean of 16.2.", "The lowest optical vibration's kinetic energy is 54% V and 40% O, and the highest one's 72% O and 28% V.", "By site, the lowest vibration's kinetic energy is 34% V2, 25% O2 and 20% V1.", "Where the gap without exact exchange is narrow or closed, as it is here, HSE06's electronic permittivity can be far off.", "The structure's symmetry forbids piezoelectricity.", "For comparison, the crystal was relaxed again and calculated wholly in PBEsol, with a U of 2.4 eV on V. Its volume there is 1.8% smaller. That gives a mean electronic permittivity of 7.56 and no firm static one, with the lowest vibration at 176i cm⁻¹. That relaxation, and any run in PBEsol with phonons or Berry phases, count in this record's times, but not in its values.", "The remaining notes are on the crystal's structure and ground state.", "Another structure of this formula, one built by analogy in space group C2/m too but with its atoms arranged differently, lies 34 meV per atom below the crystal.", "The magnetic order is undecided, since the lowest states are too close to rank with confidence."]}, "run_times": {"this_property": ["r²SCAN+U finite-difference Γ-point phonons with their ground state (13 atoms, 216 k-points, spin-polarised): 22 min on 16 vCPUs (AMD EPYC).", "r²SCAN+U single point with Berry-phase polarisation, 24 runs (13 atoms, 7×7×7 k-mesh, spin-polarised): 92 s to 6.5 min each on 16 vCPUs (AMD EPYC), summing to 69 min.", "HSE06 single point (13 atoms, 45 k-points, spin-polarised): 4.6 min on 16 vCPUs (AMD EPYC).", "HSE06 DFPT permittivity and Born charges with their ground state (13 atoms, 45 k-points, spin-polarised): 41 min on 32 vCPUs (AMD EPYC).", "PBEsol+U single point, 4 runs (13 atoms, spin-polarised): from 10 s (36 k-points, light settings) to 15 s (48 k-points) on 4 vCPUs (AMD EPYC), summing to 51 s.", "PBEsol+U single point, 2 runs (13 atoms, spin-polarised): 11 s (216 k-points) and 15 s (256 k-points) on 16 vCPUs (AMD EPYC).", "PBEsol+U search for the lowest filling of the orbitals, 2 runs (13 atoms, 16 k-points, spin-polarised, light settings): 6 to 52 s each on 4 vCPUs (AMD EPYC).", "PBEsol+U relaxation (13 atoms, 100 k-points, spin-polarised, 8 steps): 21 s on 16 vCPUs (AMD EPYC).", "PBEsol+U single point with band energies, 2 runs (13 atoms, 216 k-points, spin-polarised): 16 s (bands at 22 k-points) and 29 s (bands at 197 k-points) on 16 vCPUs (AMD EPYC).", "PBEsol+U DFPT Γ-point phonons, permittivity and Born charges with their ground state (13 atoms, 216 k-points, 1,152-point k-mesh for the field's response in a reduced basis, 1,440-point k-mesh for the sum of the electric susceptibility, spin-polarised): 13 min on 32 vCPUs (AMD EPYC).", "Together these used 55 vCPU-hours."]}}